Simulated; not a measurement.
{"formula": "Sr2CaPt9", "space_group": "R-3m", "property": "relaxed structure and formation energy", "method": {"name": "r²SCAN", "program": "our DFT code", "known_error": "On alloys and other crystals with few anions or none in our tests, it missed measured formation enthalpies by 0.05 eV per atom and volumes by 1.5% on average. Its competing phases and elements may have used any of our builds. Put on one zero, their energies agreed within 0.13 meV per atom in nine of ten, but about one magnetic run in fifty ended in another state."}, "notes": ["A learned potential took the relaxation's first steps, and DFT finished it. No distortion of lower symmetry was looked for, except any that an order of spins or orbitals brings, so the crystal may be unstable against one.", "The values with spin–orbit coupling rest on a further run, with no atom moved. All the others leave it out. In our tests on six compounds, our DFT code and VASP differed by 0.01 eV per atom on average in the coupling's effect on the formation energy.", "The hull is built from a list of measured and predicted phases of these elements, in the same method. Most of those were relaxed by a learned potential and then loosely by DFT, which in a few left the potential's cell as it was.", "In our tests the cohesive energies of 22 transition metals missed by 0.4 eV per atom on average, and a compound carries its elements' errors in proportion.", "The states at the Fermi level are averaged over about 0.1 eV.", "A label such as Pt1 counts that element's sites, in the structure's order.", "The formation energy is relative to fcc Sr (ferromagnetic in r²SCAN, unlike the real metal; the moments lower that metal by about 8 meV per Sr atom), fcc Ca and fcc Pt.", "Our list of phases has no other structure of this formula, so none was compared."], "values": {"formation_energy_eV_per_atom": -0.772, "energy_above_hull_meV_per_atom": 32, "cohesive_energy_eV_per_atom": 5.51, "band_gap_eV": 0.0, "states_at_fermi_level_per_eV_per_atom": 0.57, "unenhanced_sommerfeld_coefficient_mJ_per_K2_per_mol_of_atoms": 1.34, "density_g_per_cm3": 14.35, "volume_Å3_per_atom": 19.01, "magnetic_order": "none", "formation_energy_with_spin_orbit_eV_per_atom": -0.741, "band_gap_with_spin_orbit_eV": 0.0, "states_at_fermi_level_with_spin_orbit_per_eV_per_atom": 0.58, "dimensions_of_bonding": 3, "is_polar": false, "nearest_neighbours_Å": {"Pt–Pt": 2.67, "Sr–Pt": 3.13, "Ca–Pt": 3.14}, "neighbours": {"Sr": "12 Pt (6 at 3.13, 3 at 3.22 and 3 at 3.33 Å), 3 Sr at 3.43 Å and 1 Ca at 3.76 Å", "Ca": "18 Pt (6 at 3.14 and 12 at 3.50 Å) and 2 Sr at 3.76 Å", "Pt1": "6 Pt at 2.75 Å and 6 Sr at 3.22 Å [icosahedron]", "Pt2": "9 Pt (3 at 2.67, 3 at 2.74 and 3 at 3.14 Å) and 3 Ca at 3.14 Å", "Pt3": "7 Pt at 2.67 to 2.75 Å, 3 Sr (2 at 3.13 and 1 at 3.33 Å) and 2 Ca at 3.50 Å [icosahedron]"}, "lowest_mixture_of_other_formulas": [{"formula": "SrPt3", "space_group": "R-3m", "share_of_atoms": 0.5, "formation_energy_eV_per_atom": -0.782, "structure_is_from": "OQMD"}, {"formula": "SrCa2Pt9", "space_group": "R-3m", "share_of_atoms": 0.5, "formation_energy_eV_per_atom": -0.827, "structure_is_from": "OQMD"}], "energy_above_that_mixture_meV_per_atom": 32}, "structure": {"cell": {"a": 5.437, "c": 26.723}, "sites": [["Sr", "6c", 0, 0, 0.1407], ["Ca", "3a", 0, 0, 0], ["Pt", "3b", 0, 0, 0.5], ["Pt", "6c", 0, 0, 0.332], ["Pt", "18h", 0.1659, 0.8341, 0.2509]], "relaxed_in": "r²SCAN", "before_relaxation": {"source": "a calculated one from the Open Quantum Materials Database", "space_group": "R-3m", "cell": {"a": 5.463, "c": 26.869}, "sites": [["Sr", "6c", 0, 0, 0.1408], ["Ca", "3a", 0, 0, 0], ["Pt", "3b", 0, 0, 0.5], ["Pt", "6c", 0, 0, 0.3321], ["Pt", "18h", 0.1658, 0.8342, 0.2505]]}}, "notes_on_the_results": {"notes": ["The relaxed crystal is itself among the listed phases, one from OQMD.", "No lower state came from starting with parallel spins."]}, "run_times": {"relaxation_and_ground_state": ["The learned potential PET-MAD, first guess at the structure, which DFT may not use (12 atoms): 11 s on 4 vCPUs (AMD EPYC).", "Our DFT code, r²SCAN single point, 5 runs (12 atoms): from 12 s (49 k-points, spin-polarised) to 28 s (500 k-points) on 4 vCPUs, summing to 92 s.", "Our DFT code, r²SCAN relaxation (12 atoms, 196 k-points, 5 steps): 11 s on 16 vCPUs (AMD EPYC).", "Our DFT code, r²SCAN single point with band energies (12 atoms, 196 k-points, bands at 98 k-points): 10 s on 16 vCPUs (AMD EPYC).", "Our DFT code, r²SCAN single point with density of states (12 atoms, 108 k-points, 864-point k-mesh for the density of states): 12 s on 16 vCPUs (AMD EPYC).", "Our DFT code, r²SCAN+SOC single point with density of states (12 atoms, 108 k-points, 864-point k-mesh for the density of states): 25 s on 16 vCPUs (AMD EPYC).", "Together these used 22 vCPU-minutes."]}}